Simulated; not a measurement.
{"formula": "BaNi2As4", "space_group": "Fddd", "property": "orbital make-up of the electronic states", "method": {"name": "r²SCAN, with Löwdin's projections of the states", "program": "our DFT code", "known_error": "In our tests on 61 crystals, our DFT code and VASP agreed within 0.05 eV on a centre and 1 point on a share nine times in ten, but another choice of orbitals often changes a share by 10 to 60% of itself, and typically moves a centre by 0.1 eV, or by 0.3 for an early metal's d and 0.7 for a metal's p."}, "notes": ["Our DFT code projects the states on free atoms' orbitals, made orthogonal by Löwdin's method, and our own script averages over energy, so counts and shares are approximate.", "A shell's centre is the mean energy of the middle 80% of its filled states, over all its element's atoms, and its marks are the means around their 10% and 90% points. Its count includes its share of the bonds, so a formally empty shell has one too.", "Energies are from the Fermi level, and states are counted down to −12 eV, or −17 for Ba 5p, As 4s and As 4p. A shell may have gaps between its marks, so its centre is a mean and needn't be a level. Weight in a distant band can pull a mark far out, and the centre too.", "Densities of states are of both spins, and are converged to about 5%, except beside narrow peaks and in dips. Those at the Fermi level are averaged over about 0.1 eV, so beside a steep edge they take in its tail.", "The rest of the states lies in shells that aren't named, such as most elements' outer s, or in no orbital, as between the atoms. Most metals' empty p shells aren't projected on, so their neighbours' counts and shares take in part of that weight.", "The empty d shell of Ba is projected on for the shares, and not for the counts.", "The d shell of Ba is wide enough to take in part of the neighbours' states, so its weight at the Fermi level can be too high.", "These states are calculated without spin–orbit coupling, which would split Ba 5p."], "structure": {"origin_choice": 2, "cell": {"a": 5.662, "b": 10.248, "c": 20.152}, "sites": [["Ba", "8a", 0.125, 0.125, 0.125], ["Ni", "16g", 0.125, 0.125, 0.5043], ["As", "32h", 0.0705, 0.3143, 0.564]], "relaxed_in": "r²SCAN", "starting_structure": "a calculated one, made by putting other elements into a structure from the Materials Project or the Crystallography Open Database and relaxing it with the learned potential PET-OMat"}, "values": {"filled_shells": {"Ba 5p": {"electrons_per_atom": 6.0, "centre_eV": -13.75, "lower_mark_eV": -14.4, "upper_mark_eV": -12.6}, "Ni 3d": {"electrons_per_atom": 8.9, "centre_eV": -2.09, "lower_mark_eV": -3.7, "upper_mark_eV": -0.7}, "As 4s": {"electrons_per_atom": 1.7, "centre_eV": -11.46, "lower_mark_eV": -13.9, "upper_mark_eV": -6.1}, "As 4p": {"electrons_per_atom": 3.7, "centre_eV": -3.83, "lower_mark_eV": -7.6, "upper_mark_eV": -1.0}}, "states_at_the_fermi_level_per_eV_per_atom": 0.44, "mean_states_per_eV_per_atom_in_ranges_from_the_fermi_level": {"−1.5 to 0 eV": 0.75, "−0.3 to 0 eV": 0.5, "0 to 0.3 eV": 0.4, "0 to 1.5 eV": 0.36}, "shares_at_the_fermi_level_percent": {"Ni 3d": 44, "As 4p": 40, "Ba 5d": 6, "As 4s": 4, "the rest": 5}, "states_at_the_fermi_level_per_eV_per_atom_of_its_element": {"Ba 5d": 0.18, "Ni 3d": 0.68, "As 4s": 0.033, "As 4p": 0.31}}, "ground_state": {"method": "r²SCAN", "program": "our DFT code", "energy_above_hull_meV_per_atom": 36, "magnetic_order": "none"}, "notes_on_the_results": {"notes": ["Within 1.5 eV of the Fermi level the density of states, per eV and atom and averaged over about 0.1 eV, is highest (1.21) at −1.30 eV. It stays above half of that from −1.48 to −0.33 eV. Within 1.5 eV of the Fermi level it is lowest (0.25) at +0.95 eV."]}, "run_times": {"this_property": ["Our DFT code, r²SCAN single point with density of states, 2 runs (14 atoms, 8×8×8 k-mesh, 14×14×14 k-mesh for the density of states): 75 to 84 s each on 16 vCPUs (AMD EPYC).", "Of these, the runs added for the analysis of the shells (methods run: r²SCAN) used 20 vCPU-minutes.", "Of these, the runs added for the analysis of the Fermi level (methods run: r²SCAN) used 22 vCPU-minutes.", "A calculation may also rest on runs that weren't added for it."]}}